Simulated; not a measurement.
{"material": "I4/mmm Y₂BiO₂(103) on P6₃/mmc Ti₂AlN(0001)", "family": "joints between two conductors", "design": {"substrate": "Ti2AlN", "film": "Y2BiO2", "fit": 1}, "method": "One abrupt interface between two stoichiometric slabs in vacuum, at 0 K, with the film strained to the substrate. Indices are on the axes of each space group's standard setting. Each crystal was relaxed beforehand in r²SCAN+rVV10 in VASP. The learned potential PET-MAD ranked its faces and endings, and with D3 chose the arrangement, and but for magnetic metals and some other magnets set the film's thinning and inner displacements and each slab's far face, which DFT holds as they are. r²SCAN+rVV10 in our DFT code (PAW, 480 eV, dipole correction) relaxed up to 6 Å on each side of the interface, and the same atoms of each slab alone, for up to three pairs of endings. The values are those of the pair with the highest work of separation less the cost of its two cuts, which is the potential's less what the bare slabs gain in DFT.", "check_against_measurements": {"summary": "The works were compared with published values for 30 pairs. The 6 pairs of solid elements, whose values rest on estimated surface energies, were 0.27 J/m² off (root mean square), but the 24 of a metal on a carbide, nitride or boride, mostly measured as liquid drops and then raised by 28% (the median by which the solid metals' calculated surface energies exceed their liquids' measured surface tensions), were 1.3 J/m² too high on average, and their differences hardly beat predicting none (1.15 against 1.26 J/m²). The work functions of 41 faces, nearly all of elements, were 0.31 eV off, and 0.11 eV too low on average. Works between other compounds, and the distance, are unchecked. About a fifth of the library was added after this comparison: most of its magnets, ordered alloys and semimetals, every crystal of over 24 atoms, and those with Pr, Nd or a noble gas.", "properties": {"work of separation": {"bar": "missed, with an error in a change of 1.18 J/m², against a bar of 0.45 and 1.44 for predicting no change", "least_change_taken_as_resolved": "1.45 J/m²"}, "contact potential": {"bar": "missed, with an error in a change of 0.41 eV, against a bar of 0.30 and 0.82 for predicting no change", "least_change_taken_as_resolved": "0.45 eV"}}}, "warnings": ["Nothing tests how far the two crystals would react in time, or whether this interface could be grown. Other faces, endings or oxygen contents can give very different values."], "substrate": {"formula": "Ti2AlN", "space_group": "P6_3/mmc", "lattice_lengths_A": [2.975, 2.975, 13.605], "face": "(0001)", "cells_in_the_ending": 1, "outer_planes_before_relaxing": "Ti, N at 1.2 Å, Ti at 2.3 Å", "on_the_relaxed_bare_face": "each element's outermost atom lies at a depth of 0.0 Å for Ti, 1.1 Å for N and 4.5 Å for Al", "bare_work_function_eV": 4.87}, "film": {"formula": "Y2BiO2", "space_group": "I4/mmm", "lattice_lengths_A": [3.855, 3.855, 13.401], "face": "(103)", "cells_in_the_ending": 1, "outer_planes_before_relaxing": "O, Y₂Bi at 0.7 Å, O at 1.5 Å, O at 2.9 Å", "on_the_relaxed_bare_face": "each element's outermost atom lies at a depth of 0.0 Å for O, 0.7 Å for Y and 0.8 Å for Bi", "note": "The lattice lengths are the unstrained crystal's, and the bare levels the strained film's.", "bare_work_function_eV": 3.64}, "fit": "2 cells of Y₂BiO₂(103) on 9 of Ti₂AlN(0001), with [010] along [5-4-10], in 69.0 Å² and 112 atoms; the film is strained by +2.8% and −1.6% in the plane and −0.4% along its normal", "values": {"work_of_separation_J_per_m2": 2.57, "shortest_distance_across_A": 2.08, "contact_potential_eV": -1.24}, "standard_errors": {}, "definitions": {"work_of_separation_J_per_m2": "The energy to part the interface into two relaxed slabs, with the film still strained.", "shortest_distance_across_A": "The shortest distance between an atom of the substrate and one of the film.", "contact_potential_eV": "The film's work function less the substrate's, on the bare faces that join."}, "search": ["the learned potential PET-MAD, with D3's dispersion, relaxed 32 placings of 2 pairs of endings, and has a work of separation of 3.00 J/m² for this one", "Ti₂AlN ends, before relaxing and in one cell of its face, in Ti, N at 1.2 Å, Ti at 2.3 Å", "Y₂BiO₂ ends, before relaxing and in one cell of its face, in O, Y₂Bi at 0.7 Å, O at 1.5 Å, O at 2.9 Å"], "other_endings": ["in the same DFT with Ti₂AlN ending in Al, Ti at 2.2 Å, which ranks 1.10 J/m² behind: contact potential −0.40 eV and work of separation 1.49 J/m², with a bare work function of 4.04 eV for Ti₂AlN and O–Al nearest across (its joined cell's furthest atom, of Bi, moved 0.41 Å)"], "bonding": "shortest distance across 2.08 Å (O–Ti, the film's atom first); contacts within 1.17 times their covalent radii and 0.7 Å of both atoms' shortest: O–Ti 8.7 per nm² at 2.08–2.37 Å, Bi–Ti 8.7 per nm² at 2.79–3.30 Å, Y–Ti 2.9 per nm² at 2.91–3.27 Å", "structure": {"cell_A": [[-1.488, 7.73, 0.0], [-8.925, 0.0, 0.0], [0.0, 0.0, 38.4]], "symbols": "Al Ti N Ti Al Ti N Ti Al Ti N Ti Al Ti N Ti Al Ti N Ti Al Ti N Ti Al Ti N Ti Al Ti N Ti Al Ti N Ti Al Ti N Ti Al Ti N Ti Al Ti N Ti Al Ti N Ti Al Ti N Ti Al Ti N Ti Al Ti N Ti Al Ti N Ti Al Ti N Ti O Y Bi Y O O Y Bi Y O O Y Bi Y O O Y Bi Y O O Y Bi Y O O Y Bi Y O O Y Bi Y O O Y Bi Y O", "substrate_atoms": 72, "positions_from_the_learned_potential_A": [[-5.95, 1.71, 7.5], [-4.46, 0.86, 9.73], [-5.95, 0.0, 10.9], [-5.95, 1.72, 12.06], [-4.46, 0.86, 14.27], [-5.95, 1.71, 16.47], [-5.96, 0.01, 17.59], [-4.51, 0.89, 18.82], [-7.44, 4.29, 7.5], [-5.95, 3.43, 9.73], [-7.44, 2.58, 10.9], [-7.44, 4.29, 12.06], [-5.95, 3.44, 14.27], [-7.43, 4.29, 16.47], [-7.42, 2.56, 17.57], [-5.91, 3.39, 18.79], [-8.92, 6.87, 7.5], [-7.44, 6.01, 9.73], [-8.93, 5.15, 10.9], [-8.93, 6.87, 12.06], [-7.44, 6.01, 14.27], [-8.95, 6.86, 16.48], [-8.92, 5.15, 17.64], [-7.37, 6.05, 18.66], [-2.97, 1.71, 7.5], [-1.49, 0.86, 9.73], [-2.98, 0.0, 10.9], [-2.98, 1.72, 12.06], [-1.49, 0.86, 14.27], [-2.96, 1.73, 16.5], [-2.99, 0.02, 17.65], [-1.51, 0.89, 18.8], [-4.46, 4.29, 7.5], [-2.98, 3.43, 9.73], [-4.46, 2.58, 10.9], [-4.46, 4.29, 12.06], [-2.98, 3.44, 14.27], [-4.44, 4.3, 16.5], [-4.46, 2.57, 17.6], [-3.06, 3.4, 18.92], [-5.95, 6.87, 7.5], [-4.46, 6.01, 9.73], [-5.95, 5.15, 10.9], [-5.95, 6.87, 12.06], [-4.46, 6.01, 14.27], [-5.93, 6.88, 16.46], [-5.92, 5.14, 17.61], [-4.52, 6.04, 18.8], [-8.92, 1.71, 7.5], [-7.44, 0.86, 9.73], [-0.0, 0.0, 10.9], [-8.93, 1.72, 12.06], [-7.44, 0.86, 14.27], [-8.95, 1.71, 16.48], [-1.52, 7.71, 17.65], [-7.49, 0.84, 18.73], [-1.49, 4.29, 7.5], [-8.93, 3.43, 9.73], [-1.49, 2.58, 10.9], [-1.49, 4.29, 12.06], [-8.93, 3.44, 14.27], [-1.5, 4.29, 16.53], [-1.49, 2.6, 17.69], [-8.84, 3.43, 18.78], [-2.97, 6.87, 7.5], [-1.49, 6.01, 9.73], [-2.98, 5.15, 10.9], [-2.98, 6.87, 12.06], [-1.49, 6.01, 14.27], [-2.98, 6.86, 16.51], [-2.97, 5.14, 17.7], [-1.47, 5.97, 18.89], [-4.99, 2.81, 30.9], [-5.4, 0.73, 30.24], [-8.57, 1.92, 30.07], [-2.98, 3.2, 30.06], [-3.4, 1.11, 29.45], [-2.68, 3.27, 27.92], [-3.09, 1.18, 27.21], [-6.23, 2.46, 27.16], [-10.27, 7.56, 27.23], [-1.04, 1.6, 26.54], [-9.82, 7.67, 25.04], [-0.57, 1.72, 24.38], [-3.71, 2.94, 24.26], [-6.24, 0.38, 24.42], [-7.43, 2.16, 23.66], [-5.66, 0.48, 22.24], [-6.81, 2.25, 21.56], [-1.26, 3.8, 21.21], [-3.57, 0.92, 21.65], [-4.7, 2.55, 20.34], [-5.73, 6.67, 30.9], [-6.14, 4.59, 30.24], [-9.31, 5.79, 30.07], [-3.72, 7.06, 30.06], [-4.14, 4.98, 29.45], [-3.42, 7.13, 27.92], [-3.84, 5.04, 27.21], [-6.98, 6.32, 27.16], [-9.53, 3.69, 27.23], [-1.79, 5.47, 26.54], [-9.09, 3.8, 25.03], [-1.32, 5.58, 24.38], [-4.42, 6.8, 24.21], [-6.99, 4.25, 24.39], [-8.17, 6.01, 23.66], [-6.43, 4.39, 22.14], [-7.71, 6.16, 21.55], [-1.85, 7.66, 21.24], [-4.32, 4.7, 21.68], [-5.95, 6.85, 20.09]], "relaxed_positions_A": [[-5.95, 1.71, 7.5], [-4.46, 0.86, 9.73], [-5.95, 0.0, 10.9], [-5.95, 1.72, 12.06], [-4.46, 0.86, 14.27], [-5.93, 1.71, 16.48], [-5.96, 0.0, 17.62], [-4.52, 0.86, 18.85], [-7.44, 4.29, 7.5], [-5.95, 3.43, 9.73], [-7.44, 2.58, 10.9], [-7.44, 4.29, 12.06], [-5.95, 3.44, 14.27], [-7.43, 4.29, 16.49], [-7.42, 2.56, 17.61], [-5.91, 3.38, 18.81], [-8.92, 6.87, 7.5], [-7.44, 6.01, 9.73], [-8.93, 5.15, 10.9], [-8.93, 6.87, 12.06], [-7.44, 6.01, 14.27], [-8.94, 6.84, 16.48], [-8.93, 5.14, 17.68], [-7.37, 6.03, 18.69], [-2.97, 1.71, 7.5], [-1.49, 0.86, 9.73], [-2.98, 0.0, 10.9], [-2.98, 1.72, 12.06], [-1.49, 0.86, 14.27], [-2.96, 1.73, 16.53], [-2.99, 0.03, 17.68], [-1.51, 0.9, 18.85], [-4.46, 4.29, 7.5], [-2.98, 3.43, 9.73], [-4.46, 2.58, 10.9], [-4.46, 4.29, 12.06], [-2.98, 3.44, 14.27], [-4.44, 4.3, 16.52], [-4.47, 2.57, 17.64], [-3.09, 3.41, 18.96], [-5.95, 6.87, 7.5], [-4.46, 6.01, 9.73], [-5.95, 5.15, 10.9], [-5.95, 6.87, 12.06], [-4.46, 6.01, 14.27], [-5.92, 6.88, 16.47], [-5.91, 5.14, 17.64], [-4.52, 6.05, 18.82], [-8.92, 1.71, 7.5], [-7.44, 0.86, 9.73], [-0.0, 0.0, 10.9], [-8.93, 1.72, 12.06], [-7.44, 0.86, 14.27], [-8.94, 1.71, 16.5], [-1.52, 7.71, 17.67], [-7.49, 0.83, 18.73], [-1.49, 4.29, 7.5], [-8.93, 3.43, 9.73], [-1.49, 2.58, 10.9], [-1.49, 4.29, 12.06], [-8.93, 3.44, 14.27], [-1.49, 4.29, 16.55], [-1.49, 2.6, 17.72], [-8.85, 3.43, 18.81], [-2.97, 6.87, 7.5], [-1.49, 6.01, 9.73], [-2.98, 5.15, 10.9], [-2.98, 6.87, 12.06], [-1.49, 6.01, 14.27], [-2.97, 6.85, 16.53], [-2.97, 5.14, 17.73], [-1.48, 5.99, 18.89], [-4.98, 2.84, 30.9], [-5.4, 0.76, 30.25], [-8.57, 1.95, 30.08], [-2.98, 3.23, 30.06], [-3.4, 1.15, 29.46], [-2.67, 3.3, 27.93], [-3.09, 1.21, 27.22], [-6.23, 2.49, 27.17], [-10.27, 7.59, 27.24], [-1.04, 1.63, 26.55], [-9.85, 7.7, 25.06], [-0.61, 1.73, 24.39], [-3.8, 2.95, 24.36], [-6.26, 0.41, 24.42], [-7.47, 2.19, 23.67], [-5.72, 0.53, 22.23], [-6.87, 2.31, 21.58], [-1.28, 3.78, 21.22], [-3.62, 1.01, 21.71], [-4.76, 2.61, 20.42], [-5.73, 6.71, 30.9], [-6.14, 4.62, 30.25], [-9.31, 5.82, 30.08], [-3.72, 7.09, 30.06], [-4.14, 5.01, 29.46], [-3.42, 7.17, 27.93], [-3.83, 5.08, 27.22], [-6.97, 6.35, 27.17], [-9.53, 3.72, 27.24], [-1.79, 5.5, 26.55], [-9.12, 3.83, 25.05], [-1.35, 5.61, 24.39], [-4.47, 6.84, 24.25], [-7.02, 4.27, 24.42], [-8.2, 6.04, 23.68], [-6.44, 4.42, 22.21], [-7.71, 6.19, 21.58], [-1.92, 7.63, 21.28], [-4.35, 4.72, 21.76], [-5.9, 6.85, 20.16]], "largest_force_eV_per_A": 0.045}, "run_times": ["structure search with the learned potential PET-MAD and D3 (112 atoms): 238 s on 16 vCPUs (AMD EPYC).", "r²SCAN+rVV10 relaxation of a slab in our DFT code, 5 runs (40 to 112 atoms): 59 to 280 s each on 16 vCPUs (Intel Xeon).", "r²SCAN+rVV10 single point of a slab in our DFT code, 5 runs (40 to 112 atoms): 37 to 192 s each on 16 vCPUs (Intel Xeon)."]}